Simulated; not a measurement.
{"series": "Wet etching of Hf(OH)₃–NHHf(OH)₃, with 3 further water molecules", "what_changes": "the etchant", "about": "These values are gathered from the members' own records, and the series may have further members that aren't given here. A pair of members is compared in the methods that have both. The methods disagree on it if two put it in opposite orders, each by more than any stated margin, and it's otherwise too close to tell if one is within that margin. Signs are counted likewise. A percentage is null where the mean size is within the margin. Agreement between methods doesn't show that they're right.", "quantities": [{"quantity": "the free-energy barrier at 25 °C, in kJ/mol, as the largest rise from the separate reactants, their complex or an intermediate", "methods_and_checks": ["Each cluster is a free molecule, whose name gives the bond that breaks after a dash, or as atoms 1 and 2 of its SMILES, and one step's rate isn't a film's etch rate. The functionals' values are def2-TZVPD single points by PySCF 2.15.1, in SMD water unless another continuum is named, on B3LYP-D4's structures, which a learned potential proposed, and with B3LYP-D4's vibrations. Any CCSD(T) is Psi4 1.11's DLPNO, with MP2's correction to the basis limit and ωB97M-V's solvation. The separate reactants are the cluster alone, and the etchant with its waters, each at 1 mol/L but for water, which is pure. Every method's barrier is along the path whose top is the lowest found by ωB97M-V, though it may start from a minimum beside that path, and every method's highest free energy is on that same path, which needn't be the lowest by the other methods. These calculations missed their check against measurements. ωB97M-V's barriers are 13 kJ/mol (17%) off on average for molecules in water, and order 49 of 53 clearly different pairs rightly, but its differences are about as far off as the measured ones are large. Against films' etch rates it's 27 kJ/mol (30%) off for Si, Ge and their compounds, and 44 (54%) too low for metals' oxides. It orders only 24 of 35 clear pairs of films rightly, and wrongly makes nitride faster than silica in dilute HF, and Ge slower than Si in H₂O₂.", "A metal starts with at most four neighbours here, fewer than it has in many solids, and so may react far more easily than its film. Its levels include its uptake of water, which is taken to be fast, so they aren't like for like with a nonmetal's. It can take up only the case's own few waters, which it shares with any second metal, so it may still have too few.", {"for": ["OH⁻", "H₃O⁺ (hydrolysis)"], "about": "Water's own path also runs in such a bath, so a barrier above water's doesn't mean that this etchant slows the step."}, {"for": ["HF with H₃O⁺", "HCl"], "about": "The etchant's parts start together, and the cost of bringing them together from a dilute bath is left out."}], "members": [{"member": "water", "note": "Hydrolysis.", "ωB97M-V": 68.6, "PBE0-D3(BJ)": 61.7, "r²SCAN-D4": 61.0, "LC-ωPBE-D3(BJ)": 71.9, "ωB97M-V in C-PCM": 83.8}, {"member": "OH⁻", "note": "Hydrolysis.", "ωB97M-V": 60.1, "PBE0-D3(BJ)": 52.5, "r²SCAN-D4": 51.7, "LC-ωPBE-D3(BJ)": 63.0, "ωB97M-V in C-PCM": 66.5}, {"member": "H₃O⁺ (hydrolysis)", "note": "Hydrolysis. Its record lists a doubt.", "ωB97M-V": 54.9, "PBE0-D3(BJ)": 50.1, "r²SCAN-D4": 51.1, "LC-ωPBE-D3(BJ)": 57.2, "ωB97M-V in C-PCM": 69.2}, {"member": "HF", "note": "Binding first.", "ωB97M-V": 65.4, "PBE0-D3(BJ)": 57.3, "r²SCAN-D4": 57.6, "LC-ωPBE-D3(BJ)": 68.0, "ωB97M-V in C-PCM": 82.3}, {"member": "F⁻", "note": "Binding first.", "ωB97M-V": 62.3, "PBE0-D3(BJ)": 57.5, "r²SCAN-D4": 58.0, "LC-ωPBE-D3(BJ)": 66.0, "ωB97M-V in C-PCM": 66.4}, {"member": "HF₂⁻", "note": "Binding first. Its record lists a doubt.", "ωB97M-V": 65.3, "PBE0-D3(BJ)": 59.9, "r²SCAN-D4": 59.6, "LC-ωPBE-D3(BJ)": 70.3, "ωB97M-V in C-PCM": 64.8}, {"member": "HF with H₃O⁺", "note": "Binding first. Its zero leaves out the coming together of HF and H₃O⁺ from a dilute bath, whose free energy is +21 kJ/mol by ωB97M-V at 1 mol/L, from three waters round each.", "ωB97M-V": 57.4, "PBE0-D3(BJ)": 64.3, "r²SCAN-D4": 56.3, "LC-ωPBE-D3(BJ)": 64.1, "ωB97M-V in C-PCM": 64.3}, {"member": "H₃PO₄", "note": "Binding first. Its record lists a doubt.", "ωB97M-V": 61.9, "PBE0-D3(BJ)": 58.0, "r²SCAN-D4": 59.1, "LC-ωPBE-D3(BJ)": 67.1, "ωB97M-V in C-PCM": 73.5}, {"member": "HCl", "note": "Binding first. Its zero leaves out the coming together of Cl⁻ and H₃O⁺ from a dilute bath, whose free energy is +22 kJ/mol by ωB97M-V at 1 mol/L, from three waters round each.", "ωB97M-V": 62.6, "PBE0-D3(BJ)": 56.9, "r²SCAN-D4": 55.7, "LC-ωPBE-D3(BJ)": 65.3, "ωB97M-V in C-PCM": 76.4}, {"member": "H₂O₂, keeping its O–O bond", "note": "Binding first.", "ωB97M-V": 68.6, "PBE0-D3(BJ)": 63.4, "r²SCAN-D4": 62.3, "LC-ωPBE-D3(BJ)": 71.4, "ωB97M-V in C-PCM": 79.2}], "agreement": {"margin": 4.0, "all methods": {"on_each_member's_sign": {"agree": 10, "disagree": 0}, "on_each_pair's_order": {"agree": 10, "disagree": 8, "too_close_to_tell": 27}}, "PBE0-D3(BJ) against ωB97M-V": {"on_each_member's_sign": {"agree": 10, "disagree": 0}, "on_each_pair's_order": {"agree": 16, "disagree": 5, "too_close_to_tell": 24}, "mean_difference": -4.55, "mean_absolute_difference_as_percent_of_the_mean_size": 9.5, "mean_absolute_difference_in_changes_between_members_as_percent_of_their_mean_size": 73.0}, "r²SCAN-D4 against ωB97M-V": {"on_each_member's_sign": {"agree": 10, "disagree": 0}, "on_each_pair's_order": {"agree": 16, "disagree": 0, "too_close_to_tell": 29}, "mean_difference": -5.47, "mean_absolute_difference_as_percent_of_the_mean_size": 8.7, "mean_absolute_difference_in_changes_between_members_as_percent_of_their_mean_size": 53.7}, "LC-ωPBE-D3(BJ) against ωB97M-V": {"on_each_member's_sign": {"agree": 10, "disagree": 0}, "on_each_pair's_order": {"agree": 21, "disagree": 0, "too_close_to_tell": 24}, "mean_difference": 3.72, "mean_absolute_difference_as_percent_of_the_mean_size": 5.9, "mean_absolute_difference_in_changes_between_members_as_percent_of_their_mean_size": 30.3}, "ωB97M-V in C-PCM against ωB97M-V": {"on_each_member's_sign": {"agree": 10, "disagree": 0}, "on_each_pair's_order": {"agree": 18, "disagree": 1, "too_close_to_tell": 26}, "mean_difference": 9.93, "mean_absolute_difference_as_percent_of_the_mean_size": 16.0, "mean_absolute_difference_in_changes_between_members_as_percent_of_their_mean_size": 123.8}}}, {"quantity": "the path's highest free energy above the separate reactants at 25 °C, in kJ/mol", "methods_and_checks": ["Each cluster is a free molecule, whose name gives the bond that breaks after a dash, or as atoms 1 and 2 of its SMILES, and one step's rate isn't a film's etch rate. The functionals' values are def2-TZVPD single points by PySCF 2.15.1, in SMD water unless another continuum is named, on B3LYP-D4's structures, which a learned potential proposed, and with B3LYP-D4's vibrations. Any CCSD(T) is Psi4 1.11's DLPNO, with MP2's correction to the basis limit and ωB97M-V's solvation. The separate reactants are the cluster alone, and the etchant with its waters, each at 1 mol/L but for water, which is pure. Every method's barrier is along the path whose top is the lowest found by ωB97M-V, though it may start from a minimum beside that path, and every method's highest free energy is on that same path, which needn't be the lowest by the other methods. These calculations missed their check against measurements. ωB97M-V's barriers are 13 kJ/mol (17%) off on average for molecules in water, and order 49 of 53 clearly different pairs rightly, but its differences are about as far off as the measured ones are large. Against films' etch rates it's 27 kJ/mol (30%) off for Si, Ge and their compounds, and 44 (54%) too low for metals' oxides. It orders only 24 of 35 clear pairs of films rightly, and wrongly makes nitride faster than silica in dilute HF, and Ge slower than Si in H₂O₂.", "A metal starts with at most four neighbours here, fewer than it has in many solids, and so may react far more easily than its film. Its levels include its uptake of water, which is taken to be fast, so they aren't like for like with a nonmetal's. It can take up only the case's own few waters, which it shares with any second metal, so it may still have too few.", {"for": ["OH⁻", "H₃O⁺ (hydrolysis)"], "about": "Water's own path also runs in such a bath, so a barrier above water's doesn't mean that this etchant slows the step."}, {"for": ["HF with H₃O⁺", "HCl"], "about": "The etchant's parts start together, and the cost of bringing them together from a dilute bath is left out."}], "members": [{"member": "water", "ωB97M-V": -112.3, "PBE0-D3(BJ)": -87.3, "r²SCAN-D4": -110.0, "LC-ωPBE-D3(BJ)": -111.5, "ωB97M-V in C-PCM": -140.1}, {"member": "OH⁻", "ωB97M-V": -151.4, "PBE0-D3(BJ)": -120.6, "r²SCAN-D4": -144.8, "LC-ωPBE-D3(BJ)": -145.0, "ωB97M-V in C-PCM": -194.7}, {"member": "H₃O⁺ (hydrolysis)", "ωB97M-V": -142.5, "PBE0-D3(BJ)": -114.4, "r²SCAN-D4": -133.3, "LC-ωPBE-D3(BJ)": -139.4, "ωB97M-V in C-PCM": -169.6}, {"member": "HF", "ωB97M-V": -141.3, "PBE0-D3(BJ)": -113.8, "r²SCAN-D4": -136.4, "LC-ωPBE-D3(BJ)": -142.2, "ωB97M-V in C-PCM": -166.0}, {"member": "F⁻", "ωB97M-V": -125.9, "PBE0-D3(BJ)": -101.2, "r²SCAN-D4": -124.7, "LC-ωPBE-D3(BJ)": -126.0, "ωB97M-V in C-PCM": -169.6}, {"member": "HF₂⁻", "ωB97M-V": -126.7, "PBE0-D3(BJ)": -102.8, "r²SCAN-D4": -128.7, "LC-ωPBE-D3(BJ)": -126.5, "ωB97M-V in C-PCM": -164.9}, {"member": "HF with H₃O⁺", "ωB97M-V": -198.5, "PBE0-D3(BJ)": -159.2, "r²SCAN-D4": -181.4, "LC-ωPBE-D3(BJ)": -195.9, "ωB97M-V in C-PCM": -231.2}, {"member": "H₃PO₄", "ωB97M-V": -158.7, "PBE0-D3(BJ)": -145.8, "r²SCAN-D4": -162.1, "LC-ωPBE-D3(BJ)": -170.2, "ωB97M-V in C-PCM": -181.3}, {"member": "HCl", "ωB97M-V": -156.8, "PBE0-D3(BJ)": -126.8, "r²SCAN-D4": -144.0, "LC-ωPBE-D3(BJ)": -155.9, "ωB97M-V in C-PCM": -192.1}, {"member": "H₂O₂, keeping its O–O bond", "ωB97M-V": -121.3, "PBE0-D3(BJ)": -95.2, "r²SCAN-D4": -128.3, "LC-ωPBE-D3(BJ)": -117.0, "ωB97M-V in C-PCM": -153.5}], "agreement": {"margin": 4.0, "all methods": {"on_each_member's_sign": {"agree": 10, "disagree": 0}, "on_each_pair's_order": {"agree": 34, "disagree": 2, "too_close_to_tell": 9}}, "PBE0-D3(BJ) against ωB97M-V": {"on_each_member's_sign": {"agree": 10, "disagree": 0}, "on_each_pair's_order": {"agree": 42, "disagree": 0, "too_close_to_tell": 3}, "mean_difference": 26.8, "mean_absolute_difference_as_percent_of_the_mean_size": 18.7, "mean_absolute_difference_in_changes_between_members_as_percent_of_their_mean_size": 25.5}, "r²SCAN-D4 against ωB97M-V": {"on_each_member's_sign": {"agree": 10, "disagree": 0}, "on_each_pair's_order": {"agree": 39, "disagree": 0, "too_close_to_tell": 6}, "mean_difference": 4.17, "mean_absolute_difference_as_percent_of_the_mean_size": 4.6, "mean_absolute_difference_in_changes_between_members_as_percent_of_their_mean_size": 32.0}, "LC-ωPBE-D3(BJ) against ωB97M-V": {"on_each_member's_sign": {"agree": 10, "disagree": 0}, "on_each_pair's_order": {"agree": 41, "disagree": 0, "too_close_to_tell": 4}, "mean_difference": 0.58, "mean_absolute_difference_as_percent_of_the_mean_size": 2.1, "mean_absolute_difference_in_changes_between_members_as_percent_of_their_mean_size": 17.4}, "ωB97M-V in C-PCM against ωB97M-V": {"on_each_member's_sign": {"agree": 10, "disagree": 0}, "on_each_pair's_order": {"agree": 37, "disagree": 1, "too_close_to_tell": 7}, "mean_difference": -32.8, "mean_absolute_difference_as_percent_of_the_mean_size": 22.8, "mean_absolute_difference_in_changes_between_members_as_percent_of_their_mean_size": 31.5}}}, {"quantity": "the free energy of the whole reaction with the neutral reagent, between separate molecules with no explicit water at 25 °C, in kJ/mol", "methods_and_checks": ["Each cluster is a free molecule, whose name gives the bond that breaks after a dash, or as atoms 1 and 2 of its SMILES, and one step's rate isn't a film's etch rate. The functionals' values are def2-TZVPD single points by PySCF 2.15.1, in SMD water unless another continuum is named, on B3LYP-D4's structures, which a learned potential proposed, and with B3LYP-D4's vibrations. Any CCSD(T) is Psi4 1.11's DLPNO, with MP2's correction to the basis limit and ωB97M-V's solvation. The separate reactants are the cluster alone, and the etchant with its waters, each at 1 mol/L but for water, which is pure.", "Against eight measured equilibria, ωB97M-V's net reactions are 28 kJ/mol (109%) too favourable for the four in which HF replaces a borate's OH, and 6 (47%) off on average for the rest.", {"for": ["HF"], "about": "Against the NBS tables (Wagman et al., J. Phys. Chem. Ref. Data 11, Suppl. 2, 1982), ωB97M-V in SMD hydrates a lone HF 14 kJ/mol (43%) too weakly, and a water 4 kJ/mol (16%) too strongly, which by itself makes the side with HF too high."}], "members": [{"member": "water", "ωB97M-V": -64.7, "PBE0-D3(BJ)": -59.8, "r²SCAN-D4": -63.0, "LC-ωPBE-D3(BJ)": -66.5, "CCSD(T)": -59.2, "ωB97M-V in C-PCM": -67.6}, {"member": "HF", "ωB97M-V": -119.1, "PBE0-D3(BJ)": -113.5, "r²SCAN-D4": -119.6, "LC-ωPBE-D3(BJ)": -123.5, "CCSD(T)": -112.6, "ωB97M-V in C-PCM": -116.0}, {"member": "H₃PO₄", "ωB97M-V": -89.9, "PBE0-D3(BJ)": -86.9, "r²SCAN-D4": -87.4, "LC-ωPBE-D3(BJ)": -95.0, "CCSD(T)": -86.6, "ωB97M-V in C-PCM": -79.1}, {"member": "HCl", "ωB97M-V": -106.3, "PBE0-D3(BJ)": -105.8, "r²SCAN-D4": -106.5, "LC-ωPBE-D3(BJ)": -106.8, "CCSD(T)": -101.0, "ωB97M-V in C-PCM": -108.8}, {"member": "H₂O₂, keeping its O–O bond", "ωB97M-V": -66.5, "PBE0-D3(BJ)": -58.6, "r²SCAN-D4": -69.7, "LC-ωPBE-D3(BJ)": -63.9, "CCSD(T)": -66.3, "ωB97M-V in C-PCM": -71.5}], "agreement": {"margin": 4.0, "all methods": {"on_each_member's_sign": {"agree": 5, "disagree": 0}, "on_each_pair's_order": {"agree": 9, "disagree": 0, "too_close_to_tell": 1}}, "PBE0-D3(BJ) against ωB97M-V": {"on_each_member's_sign": {"agree": 5, "disagree": 0}, "on_each_pair's_order": {"agree": 9, "disagree": 0, "too_close_to_tell": 1}, "mean_difference": 4.38, "mean_absolute_difference_as_percent_of_the_mean_size": 4.9, "mean_absolute_difference_in_changes_between_members_as_percent_of_their_mean_size": 11.7}, "r²SCAN-D4 against ωB97M-V": {"on_each_member's_sign": {"agree": 5, "disagree": 0}, "on_each_pair's_order": {"agree": 9, "disagree": 0, "too_close_to_tell": 1}, "mean_difference": 0.06, "mean_absolute_difference_as_percent_of_the_mean_size": 1.8, "mean_absolute_difference_in_changes_between_members_as_percent_of_their_mean_size": 9.2}, "LC-ωPBE-D3(BJ) against ωB97M-V": {"on_each_member's_sign": {"agree": 5, "disagree": 0}, "on_each_pair's_order": {"agree": 9, "disagree": 0, "too_close_to_tell": 1}, "mean_difference": -1.84, "mean_absolute_difference_as_percent_of_the_mean_size": 3.2, "mean_absolute_difference_in_changes_between_members_as_percent_of_their_mean_size": 13.0}, "CCSD(T) against ωB97M-V": {"on_each_member's_sign": {"agree": 5, "disagree": 0}, "on_each_pair's_order": {"agree": 9, "disagree": 0, "too_close_to_tell": 1}, "mean_difference": 4.16, "mean_absolute_difference_as_percent_of_the_mean_size": 4.7, "mean_absolute_difference_in_changes_between_members_as_percent_of_their_mean_size": 10.0}, "ωB97M-V in C-PCM against ωB97M-V": {"on_each_member's_sign": {"agree": 5, "disagree": 0}, "on_each_pair's_order": {"agree": 9, "disagree": 0, "too_close_to_tell": 1}, "mean_difference": 0.7, "mean_absolute_difference_as_percent_of_the_mean_size": 5.4, "mean_absolute_difference_in_changes_between_members_as_percent_of_their_mean_size": 25.3}}}]}